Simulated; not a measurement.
{"step": "Al(N(CH3)2)(dmap)* → Al(dmap)* + N(CH3)2*", "abbreviations": {"dmap": "1-dimethylamino-2-propoxide, C5H12NO"}, "face": "NiAl(100)", "about": "Part of a network of reactions for the thermal atomic layer deposition of NiAl on itself. The slab was cut from the crystal at rev-vdW-DF2's lattice (a = 2.881 Å), and is 8.6 Å thick, with its lowest 57% of atoms held and Al outermost. In rev-vdW-DF2 its surface energy is 26% above that of the lowest face that was tried, (110), at chemical potentials midway between those of the film's equilibria with its two neighbouring solids. In rev-vdW-DF2's tests of this slab with Cl, CO and an adatom, a finer k-mesh than the energies' moved an energy of adsorption by up to 0.02 eV (1.4%), a wider cell (where the site was the same) by 0.007 eV (0.4%), and more held layers by 0.03 eV (1.9%), where the percentages are of those energies' mean size.", "method": "Plane-wave PAW DFT in our DFT code. rev-vdW-DF2 made the structures and vibrations, from starts that learned potentials proposed, and r²SCAN+rVV10, optB88-vdW and RPBE are single points on those structures. optB88-vdW is close kin to rev-vdW-DF2, so their agreement shows little, and RPBE has no dispersion, so it binds large fragments too weakly. A star marks what is adsorbed. Each fragment is alone in its cell on a clean face, where a film that grows is crowded and rough. Energies are electronic, with no zero-point energy unless they say so. The slab is Al72Ni54, with its lowest 72 atoms held, in a cell of 1.49 nm² by 27.5 Å, with a dipole correction. Its k-mesh is 2×2 shifted for structures and 3×3 shifted for energies, which are extrapolated from a Gaussian smearing of 0.2 eV. Each energy had a search for lower electronic states. rev-vdW-DF2's also tested for a magnet, and the other methods have spin only where it found one. Wavenumbers are with the slab held still, so by the reduced mass the stretch of a bond to one of its atoms is too low, by up to about half where that atom is much the lighter. Reactants and products are each at their lowest found, and apart, from runs that aren't among those timed here. Atoms count as bonded within 1.22 times the sum of their covalent radii plus 0.1 Å, and hollows of different stacking aren't told apart.", "search": "The learned potential PET-MAD began 18 scans and 40 guesses with the bonds half made, and refined the lowest, which it also tried at 24 other places. Another learned potential climbed from 32 copies of the lowest tops. DFT tried 3 of the lowest paths, and a lower one may exist. Moves between sites and conformers are taken to be faster than the step. One calculator jumped between all these structures, which is the likely cause of any warning on its trajectory's energy.", "known_errors": ["Against 15 barriers of small molecules on Ru, Rh, Ir and NiAl, derived from measurements (three are those of functionals that match molecular beams, one of them RPBE), the mean absolute error was 0.41 eV (46% of the mean size) in rev-vdW-DF2, 0.50 (55%) in r²SCAN+rVV10, 0.35 (39%) in optB88-vdW and 0.16 (18%) in RPBE. On average rev-vdW-DF2 put the 7 from the gas 0.56 eV (77%) too low, the 5 splittings on the surface 0.29 eV (31%) too low and the 3 recombinations 0.28 eV (22%) too high. In rev-vdW-DF2, 29 differences between them of over 0.2 eV (0.87 on average) were 58% off, and 86% had the right sign. So rev-vdW-DF2 missed our pass mark (0.2 eV and 25%, with differences under 50% off and 85% right in sign). RPBE met it. Trends between faces are barely tested. No measured case had a halogen, a precursor or a large ligand, or was on Mo or a silicide.", "In all 26 whole reactions that were checked against tabulated enthalpies (of metal halides, carbonyls and RuO₄), all four methods put the way from the gaseous precursor to the film too far uphill, by a mean 1.6 to 1.9 eV a molecule (47% to 57% of the mean size). Their spread doesn't show this error, and how it's shared among the steps is unknown.", "A random 162 steps were searched again on PET-MAD alone, about three times as hard and from another seed. In rev-vdW-DF2 its top was over 0.1 eV lower (about 14% of a typical barrier) in 24, and that much higher in 11. Only 10 of the lower ones were converged saddles that lead to the products, and those were at most 0.5 eV lower.", "As a test of the program alone, VASP made r²SCAN+rVV10 single points on the same structures for 1099 steps of smaller fragments without spin. Its barriers differed from our DFT code's by a mean 0.004 eV (0.6% of their mean size), and by at most 0.03."], "outcome": "The top is a saddle that was converged on DFT's forces, with a negative curvature along its mode. DFT relaxations from its two sides gave the structures before and after it. Those could stop at 0.05 eV/Å, so either may be a shelf and no true minimum.", "top_above_the_reactants_eV": {"rev-vdW-DF2": 0.75, "r²SCAN+rVV10": 0.84, "optB88-vdW": 0.72, "RPBE": 0.59, "range": "0.25 eV, 34% of their mean size (0.12 eV without RPBE)"}, "reaction_energy_eV": {"rev-vdW-DF2": -0.09, "r²SCAN+rVV10": -0.09, "optB88-vdW": -0.06, "RPBE": -0.37, "range": "0.31 eV, 203% of their mean size (0.03 eV without RPBE)", "signs": "agree"}, "rates": {"about": "By transition-state theory, at kT/h over the highest in free energy of the top and the two sides, with no tunnelling, diffusion or count of equivalent paths. Where two fragments meet, a constant is per site, and is to be multiplied by both coverages. The adsorbate's atoms vibrate harmonically on a rigid slab, with imaginary modes and those under 50 cm⁻¹ raised to that, which understates the entropy of what is loosely bound.", "°C": [200, 300, 400], "forward": {"rev-vdW-DF2_zero_point_change_to_the_top_eV": -0.07, "rev-vdW-DF2_prefactor_over_the_top_at_300_°C_per_s": "2.8e+13", "log10_rate_constant_per_s": {"rev-vdW-DF2": [6.2, 7.5, 8.4], "r²SCAN+rVV10": [5.1, 6.6, 7.7], "optB88-vdW": [6.4, 7.7, 8.6], "RPBE": [7.9, 8.9, 9.6], "range": [2.8, 2.3, 1.9], "range_without_RPBE": [1.3, 1.1, 0.9]}}, "backward": {"rev-vdW-DF2_zero_point_change_to_the_top_eV": -0.04, "rev-vdW-DF2_prefactor_over_the_top_at_300_°C_per_s": "4.3e+12", "log10_rate_constant_per_s": {"rev-vdW-DF2": [4.1, 5.6, 6.7], "r²SCAN+rVV10": [3.0, 4.7, 5.9], "optB88-vdW": [4.7, 6.1, 7.1], "RPBE": [2.8, 4.5, 5.8], "range": [1.9, 1.6, 1.3], "range_without_RPBE": [1.7, 1.4, 1.2]}}}, "in_rev-vdW-DF2": {"apart": {"Al(N(CH3)2)(dmap)*": "Al to 4 Al; O to 1 Al; N to 1 Al", "Al(dmap)*": "Al to 4 Al; O to 1 Al", "N(CH3)2*": "N to 2 Al"}, "along_the_path": {"before": {"eV_against_the_top_on_the_structures_mesh": -0.79, "parting_Al1–N25_Å": 2.01, "bonded": "Al to 4 Al; O to 1 Al; N to 1 Al"}, "top": {"eV_against_the_top_on_the_structures_mesh": 0.0, "parting_Al1–N25_Å": 3.37, "bonded": "Al to 3 Al; O to 1 Al; N to 1 Al"}, "after": {"eV_against_the_top_on_the_structures_mesh": -0.45, "parting_Al1–N25_Å": 3.92, "bonded": "Al to 3 Al; O to 1 Al; N to 2 Al"}}, "at_the_top": {"bonds_to_the_slab_Å": {"Al1–Al(s)": [2.47, 2.58, 2.98], "O8–Al(s)": [1.91], "N25–Al(s)": [1.9]}, "own_bonds_Å": {"C2–C6": 1.52, "Al1–O8": 1.92, "C6–O8": 1.45, "C6–C9": 1.53, "Al1–N12": 2.09, "C9–N12": 1.49, "N12–C13": 1.49, "N12–C17": 1.48, "C21–N25": 1.45, "N25–C26": 1.45}, "bader_charge_e": "not given, as its basins were doubtful", "work_function_eV": {"clean": 4.24, "with_it": 2.81}, "largest_move_of_a_slab_atom_Å": 0.25, "wavenumbers_cm-1": "112i 52 62 78 96 101 130 134 149 153 167 192 215 233 243 254 254 263 276 293 297 302 358 396 409 477 488 495 512 579 811 835 902 918 936 982 1000 1035 1046 1063 1067 1078 1104 1113 1131 1162 1171 1208 1227 1259 1293 1318 1350 1359 1376 1388 1392 1398 1401 1413 1422 1423 1428 1430 1436 1440 1446 1450 1455 2798 2808 2840 2851 2868 2882 2911 2917 2926 2932 2962 2975 2997 3009 3011 3016 3036 3043", "structure_Å": "Al1 0.00 0.00 1.84; C2 1.27 3.62 3.46; H3 2.28 3.21 3.60; H4 1.31 4.37 2.65; H5 0.96 4.15 4.38; C6 0.29 2.52 3.12; H7 -0.71 2.97 2.93; O8 0.68 1.79 1.94; C9 0.20 1.49 4.25; H10 -0.23 1.94 5.16; H11 1.21 1.13 4.48; N12 -0.61 0.32 3.82; C13 -2.06 0.64 3.81; H14 -2.39 0.89 4.84; H15 -2.27 1.48 3.14; H16 -2.62 -0.23 3.44; C17 -0.37 -0.85 4.70; H18 -0.72 -0.64 5.72; H19 -0.93 -1.71 4.30; H20 0.69 -1.10 4.71; C21 3.16 -1.30 2.82; H22 4.12 -1.73 3.17; H23 2.59 -1.03 3.74; H24 2.60 -2.09 2.30; N25 3.37 -0.14 1.97; C26 4.09 0.86 2.72; H27 4.14 1.83 2.18; H28 3.58 1.08 3.69; H29 5.13 0.55 2.96; Al(s) 0.65 2.33 0.11; Al(s) -1.55 0.31 -0.05; Al(s) 0.66 -1.79 0.10; Al(s) 2.77 0.17 0.19"}}, "notes": ["Whatever has over nine atoms other than H is in a wider cell than the rest. Each energy is taken against its own cell's clean slab."], "run_times": ["a search for a fragment's poses with the learned potential PET-MAD (155 atoms): 1,505 s on 16 vCPUs (Intel Xeon).", "a search for a step's saddles with the learned potential PET-MAD (155 atoms): 1,534 s on 16 vCPUs (AMD EPYC).", "rev-vdW-DF2 search for a saddle and its ends in our DFT code, with the learned potential PET-MAD choosing the steps (155 atoms): 2,898 s on 16 vCPUs (Intel Xeon).", "rev-vdW-DF2 relaxation of a slab in our DFT code (126 atoms): 69 s on 16 vCPUs (Intel Xeon).", "rev-vdW-DF2 single point on a slab in our DFT code, with a search for lower electronic states, 3 runs (126 to 155 atoms): 41 to 861 s each on 16 vCPUs (AMD EPYC).", "r²SCAN+rVV10 single point on a slab in our DFT code, with a search for lower electronic states, 2 runs (126 to 155 atoms): 225 to 311 s each on 16 vCPUs (AMD EPYC, Intel Xeon).", "optB88-vdW single point on a slab in our DFT code, with a search for lower electronic states, 2 runs (126 to 155 atoms): 91 to 259 s each on 16 vCPUs (AMD EPYC, Intel Xeon).", "RPBE single point on a slab in our DFT code, with a search for lower electronic states, 2 runs (126 to 155 atoms): 63 to 196 s each on 16 vCPUs (AMD EPYC, Intel Xeon).", "searches for saddles and their ends with a learned potential, and not DFT (155 atoms): 19 s on one shared H100.", "rev-vdW-DF2 force constants of an adsorbate by finite differences in our DFT code, 5 runs (155 atoms): 1,043 to 1,639 s each on 16 vCPUs (AMD EPYC, Intel Xeon)."]}